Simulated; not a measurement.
{"formula": "C5H5AgClN5O4", "space_group": "P-1", "property": "spin–orbit splittings at the band edges", "method": {"name": "r²SCAN with spin–orbit coupling", "program": "dft", "known_error": "In our tests on 11 semiconductors with no atom heavier than tellurium, r²SCAN's split-off energies were typically 5% under the measured ones (in Carrier and Wei, arXiv:cond-mat/0403409), while its gaps are usually too narrow, and its spin splittings have had only one test against measurement (Sakano et al., arXiv:1205.3005)."}, "notes": ["The bands, and so the gap, were made self-consistent with spin–orbit coupling, with no atom moved.", "The crystal has an inversion, which with time reversal keeps every level twofold, so no band's spins are split.", "Coordinates of k are in the reciprocal axes of the conventional cell.", "The remaining notes are on the crystal's structure and ground state.", "r²SCAN+rVV10 puts Cu's and Ag's filled d levels too high, so such a compound's gap is typically 0.6 to 1.1 eV too narrow, and can close."], "structure": {"cell": {"a": 5.799, "b": 8.164, "c": 10.181, "alpha": 109.66, "beta": 92.54, "gamma": 102.9}, "sites": [["Ag", "2i", 0.0062, 0.431, 0.1135], ["C", "2i", 0.3142, 0.3212, 0.8751], ["C", "2i", 0.3217, 0.3889, 0.6765], ["C", "2i", 0.4019, 0.2133, 0.0287], ["C", "2i", 0.4277, 0.796, 0.2906], ["C", "2i", 0.4866, 0.2919, 0.6285], ["O", "2i", 0.0127, 0.9226, 0.8064], ["O", "2i", 0.0424, 0.8719, 0.5662], ["O", "2i", 0.0996, 0.3747, 0.3592], ["O", "2i", 0.3081, 0.7844, 0.6968], ["N", "2i", 0.2321, 0.4059, 0.7991], ["N", "2i", 0.2624, 0.3135, 1.0001], ["N", "2i", 0.2718, 0.894, 0.3218], ["N", "2i", 0.4597, 0.8418, 0.0673], ["N", "2i", 0.4805, 0.2257, 0.8338], ["H", "2i", 0.1938, 0.9054, 0.4105], ["H", "2i", 0.2186, 0.9507, 0.2551], ["H", "2i", 0.2552, 0.457, 0.6142], ["H", "2i", 0.4024, 0.1808, 0.1229], ["H", "2i", 0.4507, 0.718, 0.4717], ["Cl", "2i", 0.0669, 0.8006, 0.6775]], "relaxed_in": "r²SCAN+rVV10", "starting_structure": "a measured one from the Crystallography Open Database"}, "values": {"r²SCAN_gap_without_the_coupling_eV": 3.33, "r²SCAN_gap_with_the_coupling_eV": 3.31, "valence_top_at": "zone-boundary point k = (0, 0.5, −0.5)", "conduction_bottom_at": "zone-boundary point k = (0, 0.5, 0)", "valence_spin_splitting_meV": 0, "valence_spin_splitting_coefficient_α_eV_Å": 0, "conduction_spin_splitting_meV": 0, "conduction_spin_splitting_coefficient_α_eV_Å": 0}, "ground_state": {"method": "r²SCAN+rVV10", "program": "dft", "energy_above_hull_meV_per_atom": 570, "magnetic_order": "none"}, "notes_on_the_results": {"notes": ["Without the coupling, neither edge is a threefold level that lies clear of the other bands, so no split-off energy is given."]}, "run_times": {"this_property": ["r²SCAN single point, 2 runs (42 atoms): 8 s (24 k-points) and 21 s (96 k-points) on 16 vCPUs (AMD EPYC).", "r²SCAN single point with band energies, 2 runs (42 atoms, 24 k-points): 19 s (bands at 46 k-points) and 21 s (bands at 116 k-points) on 16 vCPUs (AMD EPYC).", "r²SCAN+SOC single point with band energies (42 atoms, 24 k-points, with a search for the band edges over many further k-points): 20 s on 16 vCPUs (AMD EPYC).", "Together these used 24 vCPU-minutes."]}}